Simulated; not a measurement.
{"reaction": "GeCl(OH)3 → GeCl(OH)2 + OH", "what": "Loss of OH from chlorotrihydroxygermane as a radical, in the gas", "ligands": {"OH": "hydroxo"}, "about": "Each species is calculated as one uncharged molecule in vacuum, in its lowest form found, whatever its form in a real solid, liquid or vapour. Molecules are chosen to fill series, and some have never been made.", "series": ["Loss of OH from MCl(OH)3 as a radical, in the gas", "Loss of X from GeClX3 as a radical, in the gas", "Loss of OH from Ge(OH)3Z as a radical, in the gas", "Loss of OH from Ge(OH)ₙCl₄₋ₙ as a radical, in the gas"], "method": {"program": "The DFT code, in Gaussian basis sets, with all electrons and scalar relativity (X2C).", "structures": "Shapes, conformers and spins were searched with the learned potential OrbMol-v2. The lowest few of each spin were then relaxed in PBE0-D3(BJ), which also gave the harmonic vibrations. That used x2c-TZVPPall on C and H, and the energies' basis on other atoms.", "energies": "Single points on those structures, each with a search for lower electronic states, in x2c-TZVPPall (quadruple zeta from K on) with added diffuse functions, and with no counterpoise correction. Open shells are unrestricted, and so is a singlet where that lowers it. Each species has the spin that is lowest in ωB97M-V, which is the main method. ωB97M(2) is a double hybrid.", "CCSD(T)": "On restricted Hartree–Fock orbitals, in x2c-TZVPPall, plus MP2's change on going to x2c-QZVPPall with added diffuse functions. Hf to Hg instead have cc-pwCVTZ-PP and cc-pwCVQZ-PP, with core potentials. The valence is correlated, with any shells just under it, and the rest is frozen. It isn't extrapolated to a complete basis.", "thermal_terms": "An ideal gas at 1 bar, of rigid rotors with PBE0-D3(BJ)'s unscaled harmonic vibrations. The entropy of modes under about 100 cm⁻¹ is damped by Grimme's formula. Only one conformer counts, so entropies and free energies of floppy molecules are rough. All the methods share these terms, and the spin–orbit shift.", "charges_and_bond_orders": "Intrinsic charges and spin populations come from the DFT code's own form of intrinsic atomic orbitals, and bond orders are Wiberg–Mayer indices in similar orbitals.", "spin_orbit_coupling": "Only degenerate radicals' first-order lowering is counted, from their PBE0 orbitals, or for a free atom from the DFT code's built-in PBE atom."}, "check_against_measurements": "This reaction counts as unchecked, as the check had too few cases like it. On 36 measured main-group bond enthalpies (nearly all to H, halogens or alkyls, and none of them to Ga or In), ωB97M-V is off by a mean of 10 kJ/mol (3.1%), and passes the marks that were set beforehand.", "check_of_the_search": "Of 139 random reactions that were searched again, with 2.5 times the effort and other random starts, 0 of 263 species and 2 of 32 saddles came out over 4 kJ/mol lower. The largest fall in a barrier was 41 kJ/mol (13%). The reaction enthalpies moved by a mean of 0.1 kJ/mol (0.04%). That leaves out 1 whose repeat hadn't ended.", "products_less_reactants": {"enthalpy_at_298_K_kJ_per_mol": {"ωB97M-V": 420.2, "PBE0-D3(BJ)": 408.5, "r²SCAN-D4": 404.0, "ωB97M(2)": 432.1, "CCSD(T)": 435.2}, "agreement": "The 5 values agree on its sign. They span 31 kJ/mol, or 7% of ωB97M-V's.", "its_parts_kJ_per_mol": {"ωB97M-V electronic energy": 432.1, "spin–orbit shift": -0.8, "PBE0-D3(BJ) zero-point energy": -15.1, "heating to 298 K": 4.0}, "PBE0-D3(BJ)_entropy_at_298_K_J_per_mol_K": 155, "ωB97M-V_Gibbs_energy_at_1_bar_kJ_per_mol": {"298 K": 374, "500 K": 341, "700 K": 309}, "D3(BJ)_dispersion's_part_of_PBE0's_value_kJ_per_mol": 3.9}, "the_broken_bond_in_PBE0-D3(BJ)": {"ligand": "OH", "distances_Å": {"Ge–O": 1.742}, "bond_order": 0.82, "relaxed_force_constant_N_per_m": 433, "ligand's_intrinsic_charge_e": -0.4, "ligand's_Bader_charge_e": -0.6, "electronic_energy_to_part_the_unrelaxed_fragments_kJ_per_mol": 432, "their_relaxation_afterwards_kJ_per_mol": {"the rest": -12, "the ligand": 0}}, "ceilings_on_the_rate": {"method": "A rough ceiling, as no path was searched: the equilibrium constant, times the rate at which the two products would rejoin if every collision of hard spheres 5 Å across did so, and at most kT/h. A barrier to rejoining, a change of spin or the need to line up makes the real rate lower, perhaps by powers of ten. It's the forward rate alone, in the high-pressure limit, so a small molecule at a reactor's pressure can be far slower, and a surface far faster. The rates aren't checked against measurements, and an error of 10 kJ/mol changes one 8-fold at 300 °C. The methods share their entropies, whose error can be tenfold too, and isn't in the spread.", "200 °C": {"log10_of_the_rate_per_s": {"ωB97M-V": -28.2, "PBE0-D3(BJ)": -26.9, "r²SCAN-D4": -26.4, "ωB97M(2)": -29.5, "CCSD(T)": -29.8}, "spread_across_methods_in_powers_of_ten": 3.4, "in_ωB97M-V": {"set_by": "the products' parting", "ΔH_kJ_per_mol": 420, "log10_of_the_prefactor_of_exp(−ΔH/RT)_per_s": 18.2}}, "300 °C": {"log10_of_the_rate_per_s": {"ωB97M-V": -20.1, "PBE0-D3(BJ)": -19.0, "r²SCAN-D4": -18.6, "ωB97M(2)": -21.1, "CCSD(T)": -21.4}, "spread_across_methods_in_powers_of_ten": 2.8, "in_ωB97M-V": {"set_by": "the products' parting", "ΔH_kJ_per_mol": 420, "log10_of_the_prefactor_of_exp(−ΔH/RT)_per_s": 18.2}}, "400 °C": {"log10_of_the_rate_per_s": {"ωB97M-V": -14.4, "PBE0-D3(BJ)": -13.5, "r²SCAN-D4": -13.1, "ωB97M(2)": -15.3, "CCSD(T)": -15.5}, "spread_across_methods_in_powers_of_ten": 2.4, "in_ωB97M-V": {"set_by": "the products' parting", "ΔH_kJ_per_mol": 419, "log10_of_the_prefactor_of_exp(−ΔH/RT)_per_s": 18.1}}}, "species": [{"species": "GeCl(OH)3", "name": "chlorotrihydroxygermane", "formula": "H3ClGeO3", "spin": "singlet", "starts_relaxed": {"by the learned potential": 32, "by DFT, until clearly higher": 5}, "in_PBE0-D3(BJ)": {"bonds_to_the_centre": [{"ligand": "Cl", "count": 1, "distances_Å": {"Ge–Cl": 2.144}, "bond_order": 0.83, "relaxed_force_constant_N_per_m": 245, "ligand's_intrinsic_charge_e": -0.34}, {"ligand": "OH", "count": 3, "distances_Å": {"Ge–O": 1.742}, "bond_order": 0.82, "relaxed_force_constant_N_per_m": 433, "ligand's_intrinsic_charge_e": -0.4}], "angles_degrees": {"Cl–Ge–O": [110], "O–Ge–O": [109]}, "centre's_charge_e": {"intrinsic": 1.55, "Bader": 2.39}, "dipole_moment_D": 1.04, "highest_filled_level_eV": -9.38, "orbital_gap_eV": 8.26, "zero_point_energy_kJ_per_mol": 111.8, "entropy_at_298_K_J_per_mol_K": 369, "strongest_harmonic_infrared_bands_[cm⁻¹,km/mol]": [[214, 100], [417, 83], [763, 250], [943, 287], [3899, 275]], "atoms_Å": "Ge 0.000 0.000 0.000; Cl 2.044 0.324 -0.561; O -0.067 -0.980 1.438; H 0.512 -0.664 2.134; O -0.783 1.523 0.316; H -0.737 2.129 -0.426; O -0.852 -0.811 -1.284; H -0.414 -1.613 -1.577"}}, {"species": "GeCl(OH)2", "name": "chlorodihydroxogermanium", "formula": "H2ClGeO2", "spin": "doublet", "⟨S²⟩_in_ωB97M-V": 0.754, "starts_relaxed": {"by the learned potential": 32, "by DFT, until clearly higher": 4}, "in_PBE0-D3(BJ)": {"bonds_to_the_centre": [{"ligand": "Cl", "count": 1, "distances_Å": {"Ge–Cl": 2.186}, "bond_order": 0.88, "relaxed_force_constant_N_per_m": 199, "ligand's_intrinsic_charge_e": -0.33}, {"ligand": "OH", "count": 2, "distances_Å": {"Ge–O": 1.764}, "bond_order": 0.89, "relaxed_force_constant_N_per_m": 377, "ligand's_intrinsic_charge_e": -0.38}], "angles_degrees": {"Cl–Ge–O": [110], "O–Ge–O": [101]}, "centre's_charge_e": {"intrinsic": 1.08, "Bader": 1.7}, "centre's_intrinsic_spin_population": 0.59, "dipole_moment_D": 1.65, "highest_filled_level_eV": -7.04, "orbital_gap_eV": 3.21, "zero_point_energy_kJ_per_mol": 74.2, "entropy_at_298_K_J_per_mol_K": 340, "strongest_harmonic_infrared_bands_[cm⁻¹,km/mol]": [[287, 134], [379, 82], [706, 139], [933, 139], [3889, 210]], "atoms_Å": "Ge 0.000 0.000 0.000; Cl 1.798 0.540 -1.121; O 0.253 0.264 1.725; H 1.057 -0.151 2.046; O -1.299 1.143 -0.338; H -1.447 1.266 -1.279"}}, {"species": "OH", "name": "hydroxyl radical", "formula": "HO", "smiles": "[OH]", "spin": "doublet", "⟨S²⟩_in_ωB97M-V": 0.753}], "run_times": ["search over shapes, conformers and spins, with the learned potential OrbMol-v2, 3 runs (2 to 8 atoms): 14 to 44 s each on 4 vCPUs (AMD EPYC, Intel Xeon).", "PBE0-D3(BJ) relaxations and vibrations, in the DFT code, 3 runs (2 to 8 atoms): 5 to 549 s each on 4 vCPUs (AMD EPYC).", "single points in four functionals, with PBE0's charges and bond orders, in the DFT code, 3 runs (2 to 8 atoms): 8 to 103 s each on 4 vCPUs (AMD EPYC).", "CCSD(T) in a triple-zeta basis, and MP2 in a quadruple-zeta one, in the DFT code, 2 runs (6 to 8 atoms): 52 to 79 s each on 8 vCPUs (AMD EPYC, Intel Xeon).", "CCSD(T) in a triple-zeta basis, and MP2 in a quadruple-zeta one, in the DFT code (2 atoms): 3 s on 4 vCPUs (AMD EPYC).", "PBE0-D3(BJ) single points of the two unrelaxed fragments, in the DFT code (6 atoms): 10 s on 4 vCPUs (AMD EPYC)."]}